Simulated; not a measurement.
{"formula": "K2Co(SeO4)2·6H2O", "space_group": "P2_1/c", "property": "band gap", "method": {"name": "HSE06, without phonons or spin–orbit coupling", "program": "dft", "known_error": "In our tests on 44 magnetic insulators of 3d metals, HSE06 missed the measured gap, mostly an edge of absorption, by 0.7 eV on average, and was usually too wide."}, "notes": ["The least direct gap is taken within one spin.", "Excitations within a partly filled d shell can absorb light far below this gap.", "The remaining notes are on the crystal's structure and ground state.", "r²SCAN+U can choose the wrong magnetic order, or give one to a crystal that really has none."], "caution": "The crystal's structure or ground state is in some doubt; see the notes after the results.", "values": {"band_gap_eV": 4.66, "gap_type": "between opposite spins", "valence_top_at": "Γ", "conduction_bottom_at": "Γ", "least_direct_gap_eV": 4.68, "least_direct_gap_at": "Γ", "sizes_of_the_largest_moments_within_atomic_spheres_μB": {"Co": 2.63}}, "structure": {"cell": {"a": 6.29, "b": 12.26, "c": 9.173, "beta": 103.74}, "sites": [["K", "4e", 0.3378, 0.1636, 0.6373], ["Co", "2a", 0, 0, 0], ["H", "4e", 0.0047, 0.1891, 0.8578], ["H", "4e", 0.0742, 0.5995, 0.7648], ["H", "4e", 0.0996, 0.1195, 0.2542], ["H", "4e", 0.3186, 0.0813, 0.2148], ["H", "4e", 0.3342, 0.5571, 0.3952], ["H", "4e", 0.3383, 0.6387, 0.529], ["Se", "4e", 0.2785, 0.6336, 0.0856], ["O", "4e", 0.0355, 0.1144, 0.8297], ["O", "4e", 0.0346, 0.6736, 0.1034], ["O", "4e", 0.1699, 0.1082, 0.171], ["O", "4e", 0.2582, 0.5696, 0.9258], ["O", "4e", 0.2933, 0.565, 0.4917], ["O", "4e", 0.3916, 0.5508, 0.2241], ["O", "4e", 0.4419, 0.7399, 0.0932]], "relaxed_in": "r²SCAN+U (U = 2.3 eV on Co)", "starting_structure": "a calculated one from the Materials Project"}, "ground_state": {"method": "r²SCAN+U", "program": "dft", "energy_above_hull_meV_per_atom": 0, "band_gap_eV": 3.75, "magnetic_order": "ferromagnetic", "kind_of_order_is_decided_in_this_method": false}, "notes_on_the_results": {"notes": ["The valence top is in the minority spin, and the conduction bottom in the other.", "The remaining notes are on the crystal's structure and ground state.", "The magnetic order is undecided, since the lowest states are too close to rank with confidence."]}, "run_times": {"this_property": ["HSE06 single point with band energies (62 atoms, 12 k-points, bands at 7 k-points, spin-polarised): 1.8 min on 32 vCPUs (AMD EPYC)."]}}